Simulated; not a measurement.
{"formula": "CoCl2·4H2O", "space_group": "P2_1/c", "property": "band gap", "method": {"name": "HSE06, without phonons or spin–orbit coupling", "program": "dft", "known_error": "In our tests on 44 magnetic insulators of 3d metals, HSE06 missed the measured gap, mostly an edge of absorption, by 0.7 eV on average, and was usually too wide."}, "notes": ["Excitations within a partly filled d shell can absorb light far below this gap.", "Coordinates of k are in the reciprocal axes of the conventional cell.", "The remaining notes are on the crystal's structure and ground state.", "r²SCAN+U+rVV10 can choose the wrong magnetic order, or give one to a crystal that really has none."], "caution": "The crystal's structure or ground state is in some doubt; see the notes after the results.", "structure": {"cell": {"a": 5.943, "b": 9.098, "c": 11.502, "beta": 110.18}, "sites": [["Co", "4e", 0.2484, 0.1679, 0.238], ["O", "4e", 0.036, 0.6188, 0.1948], ["O", "4e", 0.1696, 0.527, 0.6392], ["O", "4e", 0.4941, 0.0343, 0.3704], ["O", "4e", 0.4869, 0.7261, 0.3352], ["H", "4e", -0.0014, 0.1557, 0.3899], ["H", "4e", 0.0095, 0.5658, 0.5978], ["H", "4e", 0.0516, 0.5126, 0.1856], ["H", "4e", 0.2839, 0.5764, 0.6086], ["H", "4e", 0.3243, 0.6902, 0.289], ["H", "4e", 0.3745, 0.5648, 0.0565], ["H", "4e", 0.4766, 0.1933, 0.0789], ["H", "4e", 0.4958, 0.0714, 0.642], ["Cl", "4e", 0.0325, 0.6925, 0.9306], ["Cl", "4e", 0.3519, 0.1348, 0.8877]], "relaxed_in": "r²SCAN+U+rVV10 (U = 2.3 eV on Co)", "starting_structure": "a calculated one from the Materials Project"}, "values": {"band_gap_eV": 4.89, "gap_type": "direct", "valence_top_at": "zone-boundary point k = (0.5, 0, −0.5)", "conduction_bottom_at": "zone-boundary point k = (0.5, 0, −0.5)", "least_direct_gap_eV": 4.89, "sizes_of_the_largest_moments_within_atomic_spheres_μB": {"Co": 2.63}}, "ground_state": {"method": "r²SCAN+U+rVV10", "program": "dft", "energy_above_hull_meV_per_atom": 0, "band_gap_eV": 3.79, "magnetic_order": "antiferromagnetic", "kind_of_order_is_decided_in_this_method": false}, "notes_on_the_results": {"notes": ["The conduction bands are as low at Γ, to within 0.01 eV.", "The remaining notes are on the crystal's structure and ground state.", "The magnetic order is undecided, since the lowest states are too close to rank with confidence."]}, "run_times": {"this_property": ["HSE06 single point with band energies (60 atoms, 12 k-points, bands at 6 k-points, spin-polarised): 4.8 min on 16 vCPUs (Intel Xeon)."]}}